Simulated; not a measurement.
{"formula": "AgN3O4", "space_group": "Pbca", "property": "orbital make-up of the electronic states", "method": {"name": "r²SCAN, with Löwdin's projections of the states", "program": "our DFT code", "known_error": "In our tests on 61 crystals, our DFT code and VASP agreed within 0.05 eV on a centre and 1 point on a share nine times in ten, but another choice of orbitals often changes a share by 10 to 60% of itself, and typically moves a centre by 0.1 eV, or by 0.3 for an early metal's d and 0.7 for a metal's p."}, "notes": ["Our DFT code projects the states on free atoms' orbitals, made orthogonal by Löwdin's method, and our own script averages over energy, so counts and shares are approximate.", "A shell's centre is the mean energy of the middle 80% of its filled states, over all its element's atoms, and its marks are the means around their 10% and 90% points. Its count includes its share of the bonds, so a formally empty shell has one too.", "What a shell has below the lowest energy that is counted, as in the 2s bands of N, O and F, is left out, so its count can be short.", "Energies are from the valence-band top, and states are counted down to −12 eV. A shell may have gaps between its marks, so its centre is a mean and needn't be a level. Weight in a distant band can pull a mark far out, and the centre too.", "The shares of the highest filled and the lowest empty state are means over any states that are degenerate with them. Those within 0.3 eV can differ, since a flatter band nearby can outweigh that state.", "The rest of the states lies in shells that aren't named, such as most elements' outer s, or in no orbital, as between the atoms. Most metals' empty p shells aren't projected on, so their neighbours' counts and shares take in part of that weight.", "The remaining notes are on the crystal's structure and ground state.", "r²SCAN puts Cu's and Ag's filled d levels too high, so such a compound's gap is typically 0.8 to 1.5 eV too narrow, and can close."], "values": {"filled_shells": {"Ag 4d": {"electrons_per_atom": 9.9, "centre_eV": -1.2, "lower_mark_eV": -2.7, "upper_mark_eV": -0.3}, "N 2p": {"electrons_per_atom": 2.2, "centre_eV": -6.39, "lower_mark_eV": -9.2, "upper_mark_eV": -1.6}, "O 2p": {"electrons_per_atom": 4.4, "centre_eV": -4.02, "lower_mark_eV": -8.9, "upper_mark_eV": -1.2}}, "shares_within_0.3_eV_of_the_valence_band_top_percent": {"Ag 4d": 60, "O 2p": 27, "N 2p": 8, "the rest": 5}, "shares_within_0.3_eV_of_the_conduction_band_bottom_percent": {"O 2p": 56, "N 2p": 38, "Ag 4d": 1, "the rest": 4}, "shares_of_the_highest_filled_state_percent": {"Ag 4d": 61, "O 2p": 25, "N 2p": 8, "the rest": 6}, "shares_of_the_lowest_empty_state_percent": {"O 2p": 58, "N 2p": 38, "the rest": 3}}, "structure": {"cell": {"a": 5.796, "b": 9.844, "c": 13.798}, "sites": [["Ag", "8c", 0.0516, 0.1045, 0.1378], ["N", "8c", 0.0923, 0.6801, 0.8684], ["N", "8c", 0.0826, 0.578, 0.8028], ["N", "8c", 0.1605, 0.6443, 0.9605], ["O", "8c", 0.0772, 0.6176, 0.717], ["O", "8c", 0.068, 0.0435, 0.3243], ["O", "8c", 0.1269, 0.7339, 0.0205], ["O", "8c", 0.2365, 0.0376, 0.9793]], "relaxed_in": "r²SCAN", "starting_structure": "a measured one from the Crystallography Open Database"}, "ground_state": {"method": "r²SCAN", "program": "our DFT code", "energy_above_hull_meV_per_atom": 257, "magnetic_order": "none"}, "run_times": {"this_property": ["Our DFT code, r²SCAN single point with density of states (64 atoms, 45 k-points, 240-point k-mesh for the density of states): 3.6 min on 16 vCPUs (AMD EPYC)."]}}